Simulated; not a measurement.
{"formula": "CaLaCu2Si2", "space_group": "P-3m1", "property": "relaxed structure and formation energy", "method": {"name": "r²SCAN", "program": "dft", "known_error": "On alloys and other crystals with few anions or none in our tests, it missed measured formation enthalpies by 0.05 eV per atom and volumes by 1.5% on average. Its competing phases and elements may have used any of our builds. Put on one zero, their energies agreed within 0.13 meV per atom in nine of ten, but about one magnetic run in fifty ended in another state."}, "notes": ["A learned potential took the relaxation's first steps, and DFT finished it. No distortion of lower symmetry was looked for, except any that an order of spins or orbitals brings, so the crystal may be unstable against one.", "The hull is built from a list of measured and predicted phases of these elements, in the same method. Most of those were relaxed by a learned potential and then loosely by DFT, which in a few left the potential's cell as it was.", "In our tests the cohesive energies of 22 transition metals missed by 0.4 eV per atom on average, and a compound carries its elements' errors in proportion.", "The states at the Fermi level are averaged over about 0.1 eV.", "The formation energy is relative to fcc Ca, double hcp La, fcc Cu and diamond Si.", "Our list of phases has no other structure of this formula, so none was compared."], "values": {"formation_energy_eV_per_atom": -0.563, "energy_above_hull_meV_per_atom": 6, "cohesive_energy_eV_per_atom": 4.42, "band_gap_eV": 0.0, "states_at_fermi_level_per_eV_per_atom": 0.34, "unenhanced_sommerfeld_coefficient_mJ_per_K2_per_mol_of_atoms": 0.8, "density_g_per_cm3": 4.84, "volume_Å3_per_atom": 20.73, "magnetic_order": "none", "dimensions_of_bonding": 3, "is_polar": false, "nearest_neighbours_Å": {"Cu–Si": 2.38, "Ca–Cu": 3.13, "La–Si": 3.19}, "neighbours": {"Ca": "6 Cu at 3.13 Å and 6 Si at 3.17 Å", "La": "6 Si at 3.19 Å and 6 Cu at 3.23 Å", "Cu": "3 Si at 2.38 Å, 3 Ca at 3.13 Å and 3 La at 3.23 Å", "Si": "3 Cu at 2.38 Å, 3 Ca at 3.17 Å and 3 La at 3.19 Å"}, "lowest_mixture_of_other_formulas": [{"formula": "La3Cu4Si4", "space_group": "Immm", "share_of_atoms": 0.417, "formation_energy_eV_per_atom": -0.652, "structure_is_from": "Alexandria"}, {"formula": "LaCu2Si2", "space_group": "I4/mmm", "share_of_atoms": 0.265, "formation_energy_eV_per_atom": -0.615, "structure_is_from": "the Materials Project"}, {"formula": "Ca2Si", "space_group": "Pnma", "share_of_atoms": 0.227, "formation_energy_eV_per_atom": -0.544, "structure_is_from": "the Materials Project"}, {"formula": "CaCu5", "space_group": "P6/mmm", "share_of_atoms": 0.091, "formation_energy_eV_per_atom": -0.115, "structure_is_from": "the Materials Project"}], "energy_above_that_mixture_meV_per_atom": 6}, "structure": {"cell": {"a": 4.123, "c": 8.452}, "sites": [["Ca", "1a", 0, 0, 0], ["La", "1b", 0, 0, 0.5], ["Cu", "2d", "1/3", "2/3", 0.2413], ["Si", "2d", "1/3", "2/3", 0.7514]], "relaxed_in": "r²SCAN", "before_relaxation": {"source": "a calculated one from the Alexandria database", "space_group": "P-3m1", "cell": {"a": 4.16, "c": 8.323}, "sites": [["Ca", "1a", 0, 0, 0], ["La", "1b", 0, 0, 0.5], ["Cu", "2d", "1/3", "2/3", 0.2403], ["Si", "2d", "1/3", "2/3", 0.7499]]}}, "notes_on_the_results": {"notes": ["The relaxed crystal is itself among the listed phases, one from Alexandria.", "No lower state came from starting with parallel spins."]}, "run_times": {"relaxation_and_ground_state": ["The learned potential PET-MAD, first guess at the structure, which DFT may not use (6 atoms): 12 s on 4 vCPUs (AMD EPYC).", "r²SCAN single point, 5 runs (6 atoms): from 7 s (375 k-points, light settings) to 12 s (882 k-points) on 4 vCPUs (AMD EPYC), summing to 45 s.", "r²SCAN relaxation (6 atoms, 375 k-points, 6 steps): 14 s on 4 vCPUs (AMD EPYC).", "r²SCAN single point with band energies (6 atoms, 450 k-points, bands at 212 k-points): 21 s on 4 vCPUs (AMD EPYC).", "Together these used 6.1 vCPU-minutes."]}}